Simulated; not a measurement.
{"material": "Fe(110) on ZnF₂(110) (rutile structure)", "family": "metal films on oxides and halides", "design": {"metal": "Fe(110)", "substrate": "ZnF2(110)"}, "interface": "Fe(110) on ZnF₂(110) (rutile structure)", "metal_structure": "bcc", "model": "A clean film on a clean face, at 0 K. It is strained to a common cell with at least six of its atoms to a layer, and never to a smaller one or a multiple of that, even where the two lattices match, so it usually meets the face at many different sites. The work of adhesion is the work to part them, or twice the metal's surface energy if that is less. The contact angle follows from it by the Young–Dupré equation.", "method": "r²SCAN+rVV10 with PAW at 450 eV, in the DFT code. The learned potential PET-MAD searched for the face's reconstruction and the film's placing, and DFT relaxed the lowest that it found, with the ceramic's lower half held and the film's outer layers rigid. There is no dipole correction. Each material's crystal and surface energy, and an insulator's band edges, were calculated once beforehand, and aren't among this design's timed runs.", "check_against_measurements": {"summary": "The work of adhesion was compared with published wetting, mostly read at second hand (Harding 1970, Ogino 1973, Li 1992, Gladkikh 2015, and others). Nearly all is of liquid drops, whose works were divided by 0.78, the median ratio of the liquids' measured tensions to the calculated surface energies. On 46 pairs, changes were 0.73 J/m² off, against 0.84 for predicting none, but changes of substrate alone were no better than predicting none, and Fe, Co and Ni on silica came out about 1 J/m² too low. So the least change is supported only for a change of metal. A single contact angle, fitted to all pairs, does better, at 0.60. Pairs that reacted in the laboratory were left out, though some are allowed here, such as Ti on MgO. The angle was not scored, and the height and the barrier are unchecked. Three pairs that were found later, on Y₂O₃ and BaTiO₃, were missed by 0.4 to 0.6 J/m², and leave those figures nearly as they are. Only 16 of the listed crystals were compared, so the rest are unchecked, as are films of Sb, Bi and compounds.", "properties": {"work of adhesion": {"bar": "missed, with an error in a change of 0.73 J/m² where at most 0.45 was allowed, and 73% of signs right where 80% were needed", "least_change_taken_as_resolved": "0.8 J/m²"}}, "failed": {"a work of adhesion's change between two substrates": "an error in a change of 0.68 J/m², against a bar of 0.45 and 0.60 for predicting no change"}}, "warnings": ["PET-MAD has no spin and distorts iron films, so this placing is little better than random. A defect left in the film can lower the work by about 0.25 J/m².", "The pair was screened for reactions by a potential with no spin, which can miss this metal's."], "work_of_adhesion_J_per_m2": 1.09, "work_to_part_J_per_m2": 1.09, "work_to_part_before_sides_relax_J_per_m2": 2.15, "work_to_part_by_PET_MAD_J_per_m2": 0.91, "contact_angle_degrees": 128, "metal_surface_energy_J_per_m2": 2.84, "ceramic_surface_energy_mean_of_both_faces_J_per_m2": 0.74, "first_layer_above_highest_ceramic_atom_angstrom": 1.86, "first_layer_to_nearest_ceramic_atom": {"Fe–F": {"least_angstrom": 2.0, "mean_angstrom": 2.78}, "Fe–Zn": {"least_angstrom": 2.6, "mean_angstrom": 3.11}}, "in_the_top_angstrom_of_a_cell_of_the_bare_face": "1 F", "area_angstrom2": 41.3, "film_principal_strains": [0.0518, -0.0265], "angle_as_laid_between_film_shortest_in_plane_bond_and_face_shortest_repeat_degrees": 23.0, "k_mesh": [5, 4, 1], "electron_barrier_with_HSE06_edges_eV": 1.59, "ceramic_HSE06_gap_on_its_mesh_eV": 6.19, "barrier_range_over_the_middle_atoms_eV": 2.08, "barrier_definition": "The bulk's HSE06 conduction edge, lined up on the electrostatic potential at the slab's middle atoms, less the slab's r²SCAN+rVV10 Fermi level. The range is the span of those atoms' line-ups. That span is between single sites of a thin, relaxed slab, and isn't the mean's error. In 173 test designs the innermost atoms alone moved the mean by at most about 0.25 eV.", "bulk_HSE06_and_r2SCAN_edges_seconds_on_16_CPUs": 20, "crystals": ["ZnF₂ is indexed in P42/mnm, with a = 4.683 Å, c = 3.118 Å, as DFT relaxed it. It started from the Crystallography Open Database's entry 2103615, which PET-MAD relaxed first."], "structure_relaxed_by_PET_MAD": {"cell_angstrom": [[0.0, -6.237, 0.0], [6.623, -3.118, 0.0], [0.0, 0.0, 27.753]], "elements": ["F", "F", "F", "F", "F", "F", "Zn", "Zn", "Zn", "Zn", "F", "F", "F", "F", "F", "F", "F", "F", "Zn", "Zn", "Zn", "Zn", "F", "F", "F", "F", "F", "F", "F", "F", "Zn", "Zn", "Zn", "Zn", "F", "F", "Fe", "Fe", "Fe", "Fe", "Fe", "Fe", "Fe", "Fe", "Fe", "Fe", "Fe", "Fe", "Fe", "Fe", "Fe", "Fe", "Fe", "Fe", "Fe", "Fe", "Fe", "Fe", "Fe", "Fe", "Fe", "Fe", "Fe", "Fe"], "positions_angstrom": [[3.311, -6.24, 5.5], [3.311, -3.122, 5.5], [1.227, -4.679, 6.632], [1.227, -1.56, 6.632], [5.394, -4.679, 6.632], [5.394, -7.797, 6.632], [6.622, -6.238, 6.827], [6.622, -3.12, 6.827], [3.311, -4.68, 6.641], [3.311, -1.562, 6.641], [3.312, -6.238, 8.071], [3.312, -3.12, 8.071], [6.622, -6.237, 8.789], [6.622, -3.119, 8.789], [4.617, -4.678, 10.085], [4.617, -7.796, 10.085], [2.005, -4.678, 10.085], [2.005, -1.559, 10.085], [3.311, -6.237, 10.085], [3.311, -3.118, 10.085], [0.0, -1.559, 10.085], [0.0, -4.678, 10.085], [-0.005, -3.118, 11.36], [-0.006, 0.002, 11.458], [3.282, -6.215, 12.135], [3.374, -3.118, 12.153], [1.312, -4.674, 13.688], [1.259, -1.567, 13.634], [5.301, -4.61, 13.785], [5.377, -7.779, 13.699], [6.681, -6.249, 14.445], [6.633, -3.11, 13.389], [3.315, -4.65, 13.396], [3.328, -1.555, 13.351], [3.262, -6.259, 14.656], [3.325, -3.024, 14.794], [1.58, -10.517, 16.738], [3.061, -6.389, 16.557], [3.529, -8.877, 16.733], [5.596, -6.98, 16.73], [4.953, -10.914, 16.6], [6.686, -9.214, 16.777], [0.689, -8.297, 16.742], [0.281, -4.582, 18.506], [1.517, -6.74, 18.366], [2.076, -9.064, 18.455], [3.978, -7.287, 18.426], [3.303, -11.19, 18.333], [5.084, -9.424, 18.381], [5.871, -11.738, 18.46], [1.87, -10.412, 20.235], [2.816, -6.403, 20.235], [3.762, -8.63, 20.235], [5.655, -6.849, 20.235], [4.708, -10.858, 20.235], [6.601, -9.076, 20.235], [0.924, -8.185, 20.235], [0.451, -3.953, 22.254], [1.397, -6.18, 22.254], [2.343, -8.408, 22.254], [4.236, -6.626, 22.254], [3.289, -10.635, 22.254], [5.182, -8.853, 22.254], [6.128, -11.081, 22.254]]}, "structure_relaxed_by_DFT": {"cell_angstrom": [[0.0, -6.237, 0.0], [6.623, -3.118, 0.0], [0.0, 0.0, 27.753]], "elements": ["F", "F", "F", "F", "F", "F", "Zn", "Zn", "Zn", "Zn", "F", "F", "F", "F", "F", "F", "F", "F", "Zn", "Zn", "Zn", "Zn", "F", "F", "F", "F", "F", "F", "F", "F", "Zn", "Zn", "Zn", "Zn", "F", "F", "Fe", "Fe", "Fe", "Fe", "Fe", "Fe", "Fe", "Fe", "Fe", "Fe", "Fe", "Fe", "Fe", "Fe", "Fe", "Fe", "Fe", "Fe", "Fe", "Fe", "Fe", "Fe", "Fe", "Fe", "Fe", "Fe", "Fe", "Fe"], "positions_angstrom": [[3.311, -6.24, 5.5], [3.311, -3.122, 5.5], [1.227, -4.679, 6.632], [1.227, -1.56, 6.632], [5.394, -4.679, 6.632], [5.394, -7.797, 6.632], [6.622, -6.238, 6.827], [6.622, -3.12, 6.827], [3.311, -4.68, 6.641], [3.311, -1.562, 6.641], [3.312, -6.238, 8.071], [3.312, -3.12, 8.071], [6.622, -6.237, 8.789], [6.622, -3.119, 8.789], [4.617, -4.678, 10.085], [4.617, -7.796, 10.085], [2.005, -4.678, 10.085], [2.005, -1.559, 10.085], [3.311, -6.237, 10.085], [3.311, -3.118, 10.085], [0.0, -1.559, 10.085], [0.0, -4.678, 10.085], [-0.004, -3.118, 11.341], [-0.009, -0.003, 11.427], [3.267, -6.252, 12.104], [3.351, -3.105, 12.11], [1.296, -4.696, 13.552], [1.28, -1.574, 13.561], [5.285, -4.646, 13.615], [5.312, -7.792, 13.57], [6.632, -6.254, 14.335], [6.607, -3.124, 13.397], [3.295, -4.677, 13.305], [3.298, -1.562, 13.364], [3.307, -6.214, 14.712], [3.25, -3.143, 14.749], [1.75, -10.553, 16.533], [2.738, -6.56, 16.602], [3.852, -8.799, 16.609], [5.743, -7.046, 16.65], [4.851, -11.035, 16.523], [6.61, -9.236, 16.703], [0.85, -8.315, 16.633], [0.472, -4.112, 18.622], [1.417, -6.344, 18.62], [2.352, -8.564, 18.57], [4.233, -6.782, 18.571], [3.296, -10.79, 18.522], [5.176, -9.007, 18.625], [6.11, -11.242, 18.617], [1.872, -10.599, 20.604], [2.818, -6.589, 20.604], [3.764, -8.817, 20.604], [5.656, -7.035, 20.604], [4.71, -11.044, 20.604], [6.602, -9.262, 20.604], [0.926, -8.371, 20.604], [0.453, -4.139, 22.623], [1.399, -6.366, 22.623], [2.345, -8.594, 22.623], [4.237, -6.812, 22.623], [3.291, -10.821, 22.623], [5.183, -9.039, 22.623], [6.13, -11.267, 22.623]]}, "run_times": ["search of a film's placings with PET-MAD (64 atoms): 47 s on 16 vCPUs (Intel Xeon).", "r²SCAN+rVV10 relaxation of a slab, 5 runs (28 to 64 atoms): 23 to 747 s each on 16 vCPUs (AMD EPYC, Intel Xeon).", "r²SCAN+rVV10 levels of a slab (64 atoms): 88 s on 16 vCPUs (AMD EPYC)."]}